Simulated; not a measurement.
{"formula": "Ta2AlC", "space_group": "P6_3/mmc", "property": "the optical frequencies, with the atoms that move in each", "method": {"name": "lattice dynamics at Γ, starting from the crystal as relaxed in vdW-DF2", "program": "VASP 6.6.1", "run_in": "vdW-DF2", "as_run": ["VASP calculated the vibrations at Γ from displacements in vdW-DF2, for the relaxed crystal."], "in_general": "The harmonic frequencies at the zone centre of the primitive cell are calculated in the ground state's own method and magnetic order, for a metal or an insulator. They leave out the longitudinal shift, anharmonicity and the rest of the zone, so they can't show that a crystal is stable. Against 15 or more crystals' measurements, r²SCAN's and HSE06's highest frequency was typically 2 or 3% off, more if soft. Our DFT code gives the force constants, or VASP the forces on displaced atoms, from which our own scripts take them. The scripts impose the crystal's symmetry and the acoustic sum rule, and find the modes."}, "notes": ["VASP calculated the vibrations at Γ from displacements in vdW-DF2, for the relaxed crystal."], "values": {"lowest_optical_vibration_at_Γ_in_cm⁻¹": 60, "highest_vibration_at_Γ_without_the_longitudinal_shift_in_cm⁻¹": 603}, "structure": {"cell": {"a": 3.147, "c": 14.081}, "sites": [["Ta", "4f", "1/3", "2/3", 0.5912], ["Al", "2c", "1/3", "2/3", 0.25], ["C", "2a", 0, 0, 0]], "relaxed_in": "vdW-DF2", "starting_structure": "a calculated one from the Materials Project"}, "notes_on_the_results": {"notes": ["Optical vibrations at Γ in cm⁻¹, each with the element that has the largest share of its kinetic energy: 60 (×2, 97% Ta), 91 (97% Ta), 101 (×2, 91% Ta), 115 (×2, 100% Ta), 156 (94% Ta), 175 (×2, 91% Al), 175 (×2, 93% Al), 182 (100% Ta), 325 (94% Al), 337 (93% Al), 570 (97% C), 571 (97% C), 602 (×2, 97% C), 603 (×2, 97% C).", "Each element's frequency in cm⁻¹, if one of its atoms moved in every primitive cell, all in step, with the other atoms held, as a root mean square over sites and directions: Ta 129, Al 232 and C 583. That leaves out the forces between an atom and its own copies, the nearest 3.1 Å away, so an atom that moved alone could be far faster. The root mean square of all the frequencies at Γ, with the three acoustic ones as zero, is 327 cm⁻¹."]}, "run_times": {"this_calculation": ["VASP, vdW-DF2 forces in one displaced cell for Γ phonons, 5 runs (8 atoms, 1,024 k-points): 3.2 to 4.9 min each on 16 vCPUs, summing to 21 min."]}}